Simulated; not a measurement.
{"material": "amorphous In₅₅Sn₂₄Ga₂₁ oxide", "family": "amorphous oxide semiconductors", "design": {"base": "In", "second": "Sn", "second_percent": 24, "third": "Ga", "third_percent": 21, "fourth": null, "fourth_percent": 0}, "nominal_atomic_percent": {"Ga": 8.02, "In": 20.99, "O": 61.83, "Sn": 9.16}, "method": "One cell of this glass, which learned potentials quenched from the melt and DFT then relaxed. One cell's values scatter about the glass's. Springs kept the hot anions from pairing. So fast a quench leaves more disorder than a real glass has, and the composition may really crystallise or unmix. VASP then calculated the cells in r²SCAN+rVV10 at one k-point, without spin. A cell counts as relaxed if no force is over 0.15 eV/Å. A learned potential proposes how the ions follow a strain or a field, and directions in which it slides are pinned. That can leave one cell's modulus a fifth too high. The moduli are Voigt's averages, an upper bound. Neighbours are counted within 1.32 times the cation's usual distance to its three nearest anions, and their means are over the cations. The mean bond length averages each kind of bond's median. The formation energy is from the elements' crystals and molecules, whose runs had their own cutoff and k-meshes, with no correction. The electrons' responses are plain r²SCAN's. ε∞ is from our DFT code, by perturbation theory on a 3×3×3 mesh, with the cells as VASP had relaxed them. The ions' part of κ is VASP's, with Born charges from a finite field at one k-point. The spectrum is VASP's, of independent electrons on a 3×3×3 mesh, with the empty bands raised by HSE06's shift. Tauc's line is fitted where α is 30,000 to 200,000 per cm, and no gap is given where it ends well below the cells' lowest transitions. The index is at 633 nm, from our DFT code's ε∞, with that spectrum's dispersion.", "check_against_measurements": {"summary": "Against measurements on dense films and bulk glasses of oxides and oxynitrides, this method's mean error, and its root-mean-square error in a change, were: density 1% low and 5% (45 cases); Young's modulus 18% low and 21% (29 cases); index 1% high and 3% (34 cases); dielectric constant κ 3% low and 37% (76 cases); Tauc gap 13% low and 23% (31 cases, and 1 with no value). Over amorphous materials of all sorts, they were 1% high and 2% for 50 bond lengths, and 1% high and 13% for 53 coordination numbers. No formation energy or thermal conductivity was compared. Those cases had ε∞ from VASP's finite field at one k-point, so the index and κ with our DFT code's ε∞ haven't been compared with measurements.", "properties": {"density": {"bar": "met", "least_change_taken_as_resolved": "12%"}, "Young's modulus": {"bar": "missed, with an error in a change of 21% (23% among films), against a bar of 11% and 64% for predicting no change", "least_change_taken_as_resolved": "26%"}, "refractive index": {"bar": "missed, with an error in a change of 4.1% among films, against a bar of 3.5% and 19% for predicting no change", "least_change_taken_as_resolved": "7%"}, "dielectric constant κ": {"bar": "missed, with an error in a change of 37% (45% among films), against a bar of 15% and 90% for predicting no change", "least_change_taken_as_resolved": "57%"}, "mean bond length": {"bar": "missed, with an error in a change of 2.7% among films, against a bar of 2% and 22% for predicting no change", "least_change_taken_as_resolved": "4%"}, "mean coordination number": {"bar": "missed, with an error in a change of 13% (15% among films), against a bar of 10% and 69% for predicting no change", "least_change_taken_as_resolved": "17%"}}}, "atoms_in_the_cell": {"Ga": 8, "In": 20, "O": 60, "Sn": 9}, "density_g_per_cm3": 6.629, "youngs_modulus_gpa": 132.979, "mean_coordination": 5.676, "mean_bond_length_angstrom": 2.097, "formation_energy_ev_per_atom": -1.835, "static_dielectric_constant": 14.828, "refractive_index": 2.123, "bulk_modulus_gpa": 123.507, "shear_modulus_gpa": 50.35, "electronic_dielectric_constant": 4.286, "hse06_gap_between_levels_at_gamma_ev": 2.355, "failures": [], "structure_from_the_learned_potential": {"cubic_cell_side_angstrom": 10.707, "positions_angstrom": {"Ga": [[4.265, 10.024, 6.273], [7.08, 1.698, 3.163], [9.464, 7.509, 0.735], [9.814, 4.47, 9.38], [7.103, 4.512, 7.16], [3.913, 7.109, 7.661], [3.217, 7.359, 4.809], [9.609, 1.906, 6.592]], "In": [[6.49, 7.645, 1.778], [0.565, 7.069, 8.647], [9.099, 7.787, 3.9], [2.849, 8.989, 10.294], [7.65, 10.358, 6.156], [10.191, 4.828, 6.365], [9.659, 2.541, 1.128], [5.449, 2.386, 5.727], [10.008, 10.182, 9.08], [7.635, 2.134, 9.113], [0.484, 5.175, 3.198], [3.585, 5.972, 2.132], [7.691, 10.423, 0.932], [6.191, 7.17, 4.992], [6.828, 4.611, 0.669], [2.365, 1.158, 8.54], [4.711, 1.28, 0.424], [1.811, 0.828, 1.086], [8.149, 4.484, 3.922], [2.306, 2.523, 3.909]], "O": [[6.085, 2.913, 7.728], [8.423, 3.612, 10.46], [10.465, 7.096, 2.248], [9.737, 5.917, 4.71], [6.985, 3.389, 2.499], [9.477, 3.167, 5.277], [8.723, 0.996, 2.518], [1.35, 0.759, 4.637], [0.243, 3.008, 10.135], [3.75, 3.369, 5.173], [8.51, 0.832, 7.697], [5.405, 7.729, 8.691], [0.36, 5.584, 10.323], [0.448, 1.15, 7.433], [9.359, 6.094, 8.323], [5.803, 10.485, 7.2], [4.505, 6.27, 4.064], [3.431, 1.488, 2.539], [5.405, 5.976, 1.21], [1.946, 6.633, 3.58], [7.947, 6.6, 0.112], [7.734, 8.61, 5.2], [6.71, 4.121, 5.4], [2.55, 7.632, 1.181], [4.5, 8.18, 6.099], [1.011, 4.865, 7.721], [3.233, 2.958, 7.87], [5.996, 0.64, 2.098], [9.574, 4.253, 2.346], [10.694, 8.943, 7.456], [2.623, 10.303, 7.005], [2.461, 6.599, 6.312], [5.557, 3.109, 10.513], [7.048, 1.323, 4.927], [6.507, 0.688, 10.029], [7.169, 6.353, 6.77], [1.358, 10.569, 9.901], [0.112, 9.053, 4.307], [2.143, 4.395, 1.957], [9.136, 0.793, 10.513], [3.395, 5.075, 10.046], [5.591, 8.769, 3.311], [10.387, 8.351, 10.142], [8.461, 8.712, 1.899], [9.607, 0.326, 5.384], [0.552, 10.036, 1.925], [4.375, 5.296, 7.368], [2.551, 7.678, 8.768], [7.446, 6.473, 3.367], [8.887, 3.586, 7.824], [4.07, 10.54, 9.37], [4.461, 0.51, 4.911], [7.845, 8.966, 8.661], [2.805, 2.215, 10.523], [3.548, 10.19, 1.193], [0.583, 1.966, 2.394], [6.171, 9.071, 0.311], [2.866, 9.056, 3.927], [1.299, 4.117, 4.943], [6.58, 5.097, 9.022]], "Sn": [[4.695, 4.029, 8.938], [7.443, 6.968, 8.728], [1.812, 4.135, 10.66], [2.659, 4.526, 6.475], [10.426, 0.382, 3.488], [1.373, 8.355, 2.668], [5.917, 9.671, 9.084], [0.789, 10.201, 6.142], [4.349, 10.319, 3.092]]}}, "structure_relaxed_by_dft": {"cubic_cell_side_angstrom": 10.694, "positions_angstrom": {"Ga": [[4.264, 10.012, 6.26], [7.077, 1.683, 3.186], [9.469, 7.488, 0.72], [9.797, 4.474, 9.366], [7.096, 4.496, 7.151], [3.909, 7.106, 7.653], [3.21, 7.343, 4.804], [9.597, 1.906, 6.579]], "In": [[6.491, 7.639, 1.768], [0.564, 7.064, 8.613], [9.092, 7.782, 3.89], [2.84, 8.982, 10.282], [7.657, 10.314, 6.185], [10.183, 4.824, 6.347], [9.639, 2.543, 1.127], [5.445, 2.363, 5.737], [9.998, 10.18, 9.067], [7.628, 2.129, 9.103], [0.48, 5.167, 3.192], [3.583, 5.954, 2.119], [7.686, 10.416, 0.943], [6.182, 7.15, 4.976], [6.825, 4.61, 0.677], [2.357, 1.163, 8.533], [4.703, 1.293, 0.44], [1.804, 0.839, 1.08], [8.132, 4.478, 3.914], [2.312, 2.531, 3.895]], "O": [[6.064, 2.894, 7.731], [8.407, 3.612, 10.443], [10.46, 7.082, 2.24], [9.727, 5.916, 4.699], [6.977, 3.37, 2.492], [9.463, 3.161, 5.251], [8.715, 0.988, 2.522], [1.36, 0.764, 4.625], [0.237, 3.003, 10.111], [3.743, 3.347, 5.189], [8.514, 0.821, 7.704], [5.4, 7.728, 8.688], [0.353, 5.596, 10.32], [0.459, 1.156, 7.414], [9.344, 6.089, 8.296], [5.797, 10.484, 7.196], [4.501, 6.24, 4.062], [3.442, 1.508, 2.522], [5.4, 5.973, 1.204], [1.947, 6.617, 3.57], [7.941, 6.591, 0.099], [7.727, 8.587, 5.196], [6.696, 4.096, 5.386], [2.553, 7.623, 1.179], [4.5, 8.163, 6.09], [1.006, 4.858, 7.726], [3.214, 2.971, 7.881], [5.992, 0.628, 2.11], [9.555, 4.255, 2.332], [10.687, 8.932, 7.44], [2.624, 10.292, 7.001], [2.437, 6.585, 6.311], [5.533, 3.124, 10.528], [7.05, 1.295, 4.954], [6.491, 0.702, 10.03], [7.15, 6.344, 6.756], [1.345, 10.561, 9.889], [0.125, 9.031, 4.307], [2.138, 4.377, 1.952], [9.122, 0.803, 10.503], [3.391, 5.088, 10.046], [5.576, 8.745, 3.304], [10.377, 8.349, 10.109], [8.462, 8.703, 1.894], [9.597, 0.317, 5.375], [0.558, 10.03, 1.928], [4.37, 5.293, 7.368], [2.542, 7.675, 8.76], [7.441, 6.46, 3.35], [8.863, 3.579, 7.796], [4.057, 10.534, 9.356], [4.455, 0.515, 4.894], [7.833, 8.969, 8.619], [2.798, 2.223, 10.505], [3.534, 10.176, 1.197], [0.578, 1.973, 2.396], [6.171, 9.064, 0.308], [2.864, 9.048, 3.925], [1.293, 4.111, 4.946], [6.57, 5.089, 9.015]], "Sn": [[4.69, 4.032, 8.94], [7.429, 6.965, 8.705], [1.803, 4.139, 10.639], [2.655, 4.515, 6.476], [10.419, 0.385, 3.484], [1.374, 8.342, 2.663], [5.906, 9.673, 9.079], [0.8, 10.186, 6.125], [4.346, 10.302, 3.083]]}}, "run_times": ["r²SCAN response to a field in our DFT code, 4 runs (97 to 102 atoms): 25 to 36 s each on one H100."]}